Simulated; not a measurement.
{"formula": "Li2UV2S6", "space_group": "C2/m", "property": "band gap", "method": {"name": "HSE06, without phonons or spin–orbit coupling", "program": "dft", "known_error": "We have no test on such magnets, and in our tests on four magnetic dioxides of actinides HSE06 missed the measured gap by 0.3 eV on average."}, "notes": ["Whether the gap is direct is judged in the zone of the magnetic cell, which is twice as large as the crystal's primitive cell and folds its bands.", "HSE06 can open a false gap in a magnetic chalcogenide, pnictide or intermetallic compound of V, Cr, Fe, Co or Ni that is really a metal, or make a real gap far too wide: in one of our tests three times the measured one.", "Spin–orbit coupling, which is left out, splits a partly filled f shell, and may change this gap markedly.", "The remaining notes are on the crystal's structure and ground state.", "A partly filled 5f shell has several states in r²SCAN, and a calculation can end in one that is up to 0.1 eV per atom above the lowest, with another gap and another ranking of the magnetic orders.", "The ground state's moments on uranium are the spins alone, without the orbital moments that spin–orbit coupling brings. The real moments on uranium, and their order, may be quite different, or they may vanish.", "r²SCAN puts the filled 5f levels of uranium too high and the empty ones too low, so the real gap may be much wider than r²SCAN's.", "r²SCAN can choose the wrong magnetic order, or give one to a crystal that really has none."], "caution": "The crystal's structure or ground state is in some doubt; see the notes after the results.", "structure": {"cell": {"a": 6.277, "b": 10.758, "c": 6.489, "beta": 108.05}, "sites": [["Li", "4g", 0, 0.173, 0], ["U", "2c", 0, 0, 0.5], ["V", "4h", 0, 0.3446, 0.5], ["S", "4i", 0.2723, 0, 0.2577], ["S", "8j", 0.2554, 0.3205, 0.2727]], "relaxed_in": "r²SCAN", "starting_structure": "a calculated one from the Alexandria database"}, "values": {"band_gap_eV": 1.01, "gap_type": "indirect", "least_direct_gap_eV": 1.13, "band_gap_with_spin_orbit_eV": null}, "ground_state": {"method": "r²SCAN", "program": "dft", "energy_above_hull_meV_per_atom": 0, "band_gap_eV": 0.4, "band_gap_with_spin_orbit_eV": 0.41, "magnetic_order": "antiferromagnetic", "kind_of_order_is_decided_in_this_method": false}, "notes_on_the_results": {"notes": ["HSE06 with spin–orbit coupling isn't set up here for magnets. The change that the coupling makes in r²SCAN would leave a gap of 1.02 eV, but what it does to this partly filled shell there needn't hold in HSE06.", "The remaining notes are on the crystal's structure and ground state.", "The magnetic order is undecided, since the lowest states are too close to rank with confidence.", "The gap depends on the order: in r²SCAN and on the same k-points, another state, with a net moment of 6.0 μB per formula unit, has a gap that is 0.11 eV narrower."]}, "run_times": {"this_property": ["HSE06 single point with band energies, 2 runs (22 atoms, 24 k-points, bands at 4 k-points, spin-polarised): 10 to 14 min each on 16 vCPUs (Intel Xeon).", "PBEsol+U single point, 7 runs (22 atoms, 9 k-points, spin-polarised): 21 to 89 s each on 4 vCPUs (Intel Xeon), summing to 4.2 min.", "PBEsol+U search for the lowest filling of the orbitals (22 atoms, 9 k-points, spin-polarised, light settings): 3.6 min on 4 vCPUs (Intel Xeon).", "Together these used 6.9 vCPU-hours."]}}